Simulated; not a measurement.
{"formula": "Pd5Au6In", "space_group": "Cmmm", "property": "optical response and colour of a metal", "method": {"name": "r²SCAN", "program": "dft", "known_error": "In our tests on 21 metals, its reflectance near 633 nm missed the measured one by 4 percentage points in the median, but by 19 to 28 in copper, TiN and AuAl₂, and in an earlier test by 38 in VN."}, "notes": ["The spectrum is that of independent particles, without local fields or spin–orbit coupling. The free electrons' damping isn't calculated, but taken as 0.1 eV. The transitions between bands are smeared by 0.1 eV, and their lifetimes, which would smooth peaks and dips, are left out.", "A reflectance is a flat surface's at normal incidence, and the colour is that of its mirror reflection in daylight. They and ε are means over polarisations. The film is free-standing and has that mean ε, and the sunlight is AM1.5G. The sphere is far smaller than the wavelength, and a value for a range is a mean over photon energy.", "r²SCAN puts the filled d bands of Au too high, so any transitions from them begin too low, in a true metal by some tenths of an eV.", "The lowest plasmon is taken as the first energy at which ε₁ rises through zero with an ε₂ under 2, or under 5 if that zero is sharp."], "structure": {"cell": {"a": 4.109, "b": 12.23, "c": 7.91}, "sites": [["Pd", "2a", 0, 0, 0], ["Pd", "4i", 0, 0.3325, 0], ["Pd", "4j", 0, 0.3378, 0.5], ["Au", "4l", 0, 0.5, 0.2399], ["Au", "8n", 0, 0.1687, 0.2473], ["In", "2d", 0, 0, 0.5]], "relaxed_in": "r²SCAN", "starting_structure": "a calculated one from the Alexandria database"}, "values": {"unscreened_plasma_energy_of_free_electrons_eV": 5.77, "least_unscreened_plasma_energy_over_polarisations_eV": 5.67, "polarisation_of_plasmon_and_onset": "none, as they are those of the mean ε", "lowest_plasmon_eV": null, "interband_onset_eV": null, "reflectance_percent": {"450 nm": 51, "550 nm": 57, "633 nm": 61, "650 nm": 62}, "permittivity_at_633_nm": {"ε1": -7.7, "ε2": 15}, "interband_ε2": {"0.5 eV": 68, "0.75 eV": 33, "1 eV": 28, "1.25 eV": 25, "1.5 eV": 19, "2 eV": 14, "3 eV": 11, "5 eV": 5.1}, "plasmonic_quality_−ε1/ε2_at_633_nm": 0.53, "colour_CIELAB": {"L*": 80, "a*": 1, "b*": 6, "C*": 6}, "sunlight_absorbed_by_an_opaque_piece_percent": 33, "daylight_through_a_10_nm_film_percent": 31, "width_of_hyperbolic_range_eV": 0.0, "absorption_of_a_small_sphere_in_water_um2_per_um3": {"400 to 700 nm": 21, "700 to 1350 nm": 4.8}, "mean_interband_ε2_from_800_to_2500_nm": 31}, "ground_state": {"method": "r²SCAN", "program": "dft", "energy_above_hull_meV_per_atom": 40, "magnetic_order": "none"}, "notes_on_the_results": {"notes": ["The free electrons' plasma energy is 5.77 eV (5.9 along a, 5.7 along b and 5.7 along c). The mean ε₁ first rises through zero at 5.37 eV, but with an ε₂ of 4.9 that is too damped to count as a plasmon. With such a loss a zero counts only if its width is under a fifth of its energy, and this one's width is more than that energy. The mean ε has no plasmon up to 24 eV.", "The mean ε₂ of the transitions between bands is already over 1 at 0.3 eV, the lowest energy that is looked at, so no onset is given.", "At 633 nm, depending on the polarisation, it reflects 63% along a, 62% along b and 59% along c, a contrast of 4 points.", "The absorption of a small sphere of it in water has no strong, clear peak between 0.5 and 5 eV, but rises to 77 μm² per μm³ by 5 eV. The sphere's plasmon needs ε₁ near −3.5 and a small ε₂.", "From 6.91 eV to 7.17 eV, ε₁ is negative for one polarisation and positive for another, and that is the widest of several such stretches. But to count as hyperbolic it has to be larger in size than ε₂ in both, and no such range is 0.05 eV wide. Within that stretch it comes nearest at 7.07 eV, where ε is −0.08 + 4.3i along a, −0.02 + 4.2i along b and 0.08 + 4.4i along c."]}, "run_times": {"this_property": ["r²SCAN single point with independent-particle optics (12 atoms, 288 k-points, 144-point k-mesh for the optics, 196 bands, k·p interpolation between the k-points): 2.1 min on 4 vCPUs (AMD EPYC)."]}}